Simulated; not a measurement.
{"fragment": "SiH3N(CH3)2", "formula": "SiC2H9N", "covered_by": "Cl*, 12 in the cell, or 7.6 a nm²", "face": "IrSi(011)", "about": "Part of a network of reactions for the thermal atomic layer deposition of IrSi on itself. The slab was cut from the crystal at rev-vdW-DF2's lattice (a = 5.556, b = 3.295, c = 6.265 Å), and is 7.4 Å thick, with its lowest 50% of atoms held and Si outermost. In rev-vdW-DF2 it had the lowest surface energy, by only 1 to 3%, of 38 endings of 9 low-index faces that aren't polar, each in its smallest cell, at chemical potentials midway between those of the film's equilibria with its two neighbouring solids. In rev-vdW-DF2's tests of this slab with Cl, CO and an adatom, a finer k-mesh than the energies' moved an energy of adsorption by up to 0.03 eV (1.6%), and more held layers by 0.07 eV (4.1%), where the percentages are of those energies' mean size.", "method": "Plane-wave PAW DFT in our DFT code. rev-vdW-DF2 made the structures and vibrations, from starts that learned potentials proposed, and r²SCAN+rVV10, optB88-vdW and RPBE are single points on those structures. optB88-vdW is close kin to rev-vdW-DF2, so their agreement shows little. RPBE has no dispersion, so it binds large fragments too weakly, to the slab and to each other. A star marks what is adsorbed. Energies are electronic, with no zero-point energy unless they say so. PET-MAD ran with D3 dispersion. The slab is Ir48Si48, with its lowest 48 atoms held, in a cell of 1.57 nm² by 27.5 Å, with a dipole correction. Its k-mesh is 2×2 shifted for structures and 2×2 shifted for energies, which are extrapolated from a Gaussian smearing of 0.2 eV. Each energy had a search for lower electronic states. rev-vdW-DF2's also tested for a magnet, and the other methods have spin only where it found one. In a bond or a structure the slab's atoms are marked (s) and the layer's (l), and z is from the slab's highest atom under the layer alone. Atoms count as bonded within 1.22 times the sum of their covalent radii plus 0.1 Å, and hollows of different stacking aren't told apart. Wavenumbers are with the slab held still, so by the reduced mass the stretch of a bond to one of its atoms is too low, by up to about half where that atom is much the lighter. The layer is held still too, so the stretch of a heavy atom's bond to one of its light atoms can be several times too low. The layer's copies are spectators, and whatever the equation names is added to them. Every structure has that same count, which stay whole on the slab but are arranged anew, and its energy is taken against the layer alone, as its own search arranged it, which needn't be the lowest way. What is added can squeeze the spectators into the rest of a small cell, which can cost more than on a wide face at this coverage. Only a metal atom that is added, bare or in a complex, may bond to spectators, and not if one of its ligands is their like. Any other bond to one counts as another species, and so as another step. Whether such a layer would form, or last at a process's temperature, isn't tested here.", "the_layer_alone_in_rev-vdW-DF2": {"copies_by_their_bonds": {"Cl to 1 Si": 8, "Cl to 2 Ir": 4}}, "known_errors": ["Against 9 binding energies of H, O and small molecules on Ru, Rh and Ir, derived from measurements, the mean absolute error was 0.33 eV (29% of the mean size) in rev-vdW-DF2, 0.49 (43%) in r²SCAN+rVV10, 0.33 (29%) in optB88-vdW and 0.29 (25%) in RPBE. In rev-vdW-DF2, all of them were too strong. RPBE's error is mostly that of NH₃ and two alkanes, which it binds too weakly or not at all. In rev-vdW-DF2, 7 differences between them of over 0.2 eV (0.61 on average) were 25% off, and 100% had the right sign. So rev-vdW-DF2 missed our pass mark (0.2 eV and 25%, with differences under 50% off and 85% right in sign). Trends between faces are barely tested. No measured case had a halogen, a precursor or a large ligand, or was on Mo or a compound.", "That check is of clean faces. Among spectators only two values were checked, water's binding among O on Ru and CO's barrier to burning among O on Rh (with 0.44 of a layer, against the measured 0.5), and the mean absolute error was 0.18 eV (20% of the mean size) in rev-vdW-DF2, 0.33 (37%) in r²SCAN+rVV10, 0.18 (21%) in optB88-vdW and 0.27 (30%) in RPBE. These are too few for a pass.", "A lower arrangement may exist. A fragment that is no step's reactant has seldom had such a start.", "Of 161 random states and tops on covered faces, a search twice as long from another seed found one lower by over 0.1 eV for 29 (18%), by 1.12 eV at most, and only a higher one for 25. It found one for 1 of the 2 that had none.", "In 14 random cases with no spin in the narrower cells, VASP's r²SCAN+rVV10 gave the saddles' heights over their two ends within 0.008 eV of this program's on average (1.0% of their mean size), and 0.04 eV at worst."], "search": "The learned potential PET-MAD relaxed 56 starts, and then 32 changes to the lowest. The starts brought the free molecule down onto the layer or into a hole in it, or took its poses from the clean face, so a lower form may lie behind a barrier. Some were set aside, as it broke up (19 starts). Another learned potential relaxed the lowest again. DFT relaxed 5 of the proposed structures.", "reaction": "SiH3N(CH3)2(g) → SiH3N(CH3)2*", "its_energy_eV": {"covered": {"rev-vdW-DF2": -0.45, "r²SCAN+rVV10": -0.42, "optB88-vdW": -0.61, "RPBE": 0.17, "range": "0.78 eV, 189% of their mean size (0.19 eV without RPBE)", "signs": "differ, but only by RPBE's"}, "clean": {"rev-vdW-DF2": -1.49, "r²SCAN+rVV10": -1.75, "optB88-vdW": -1.49, "RPBE": -0.35}}, "rise_from_the_clean_face_eV": {"rev-vdW-DF2": 1.04, "r²SCAN+rVV10": 1.33, "optB88-vdW": 0.87, "RPBE": 0.52, "range": "0.81 eV, 86% of their mean size (0.46 eV without RPBE)", "signs": "agree"}, "in_rev-vdW-DF2": {"bonded": "it lies clear of the slab", "bonded_on_the_clean_face": "N to 1 Si", "bonds_to_the_slab_Å": "none, and the nearest contact is 4.25 Å", "own_bonds_Å": {"C1–N5": 1.45, "N5–C6": 1.45, "N5–Si10": 1.74, "Si10–H11": 1.49, "Si10–H12": 1.5, "Si10–H13": 1.49}, "bader_charge_e": 0.21, "bader_charges_e": {"C1": 0.35, "N5": -1.38, "C6": 0.34, "Si10": 2.76}, "work_function_eV": {"the_layer_alone": 5.96, "with_it": 5.44}, "moment_of_the_cell_μB": 0.19, "wavenumbers_cm-1": "31 40 55 58 76 90 121 144 200 247 269 357 636 655 690 888 914 939 983 1047 1067 1108 1175 1253 1392 1414 1417 1429 1438 1461 2098 2166 2204 2865 2870 2930 2943 3011 3022", "to_the_nearest_spectators_Å": ["H3–Cl(l) 2.88", "H9–Cl(l) 2.97", "H13–Cl(l) 2.99"], "structure_Å": "C1 0.00 0.00 5.08; H2 -0.38 -1.03 5.14; H3 0.91 -0.01 4.46; H4 0.29 0.32 6.10; N5 -1.00 0.89 4.51; C6 -0.55 2.25 4.32; H7 -0.28 2.74 5.28; H8 0.36 2.27 3.68; H9 -1.32 2.85 3.83; Si10 -2.69 0.47 4.59; H11 -2.83 -0.95 4.14; H12 -3.24 0.58 5.98; H13 -3.41 1.42 3.70; Cl(l) 2.19 0.69 1.98; Cl(l) -3.31 4.16 2.05; Cl(l) -5.85 1.60 1.98"}, "notes": ["SiH3N(CH3)2* is bound differently on the clean face (N to 1 Si), so the two faces' values are of unlike states."], "doubts": ["Some of these results are doubtful; see the notes after them."], "notes_on_the_results": {"doubts": ["On PET-MAD 19 of 56 starts of SiH3N(CH3)2* broke up, so it may split where it reaches the slab, as most of those starts put it in a ready hole in the layer. Its state is only the lowest that stayed whole.", "SiH3N(CH3)2* on the clean face has a pose 0.61 eV lower in rev-vdW-DF2 that counts as broken, though its Si–H distance is only 2.02 Å, so its energy depends on where a bond is taken to end.", "In rev-vdW-DF2 1 of 5 starts of SiH3N(CH3)2* on the clean face didn't stay as they were. The lowest of those became SiH2N(CH3)2* + H*, 0.61 eV below the given state, which may be short-lived.", "On PET-MAD 19 of 112 starts of SiH3N(CH3)2* on the clean face broke up, so it may split as it lands. Its state is only the lowest that stayed whole."]}, "run_times": ["a search for a fragment's layers with the learned potential PET-MAD (120 atoms): 4,595 s on 16 vCPUs (AMD EPYC).", "anneals by molecular dynamics, and relaxations with a learned potential, and not DFT (108 atoms): 112 s on one shared H100.", "relaxations with a learned potential, and not DFT, 2 runs (108 to 121 atoms): 1 to 2 s each on one shared H100.", "rev-vdW-DF2 relaxation of a slab in our DFT code, 9 runs (108 to 121 atoms): 113 to 1,471 s each on 16 vCPUs (AMD EPYC, Intel Xeon).", "rev-vdW-DF2 single point on a slab in our DFT code, with a search for lower electronic states, 4 runs (108 to 121 atoms): 39 to 1,073 s each on 16 vCPUs (AMD EPYC, Intel Xeon).", "a search for a fragment's poses with the learned potential PET-MAD (109 atoms): 1,099 s on 16 vCPUs (AMD EPYC).", "a search for a fragment's poses among spectators with the learned potential PET-MAD (121 atoms): 460 s on 16 vCPUs (AMD EPYC).", "r²SCAN+rVV10 single point on a slab in our DFT code, with a search for lower electronic states, 2 runs (108 to 121 atoms): 232 to 587 s each on 16 vCPUs (AMD EPYC, Intel Xeon).", "optB88-vdW single point on a slab in our DFT code, with a search for lower electronic states, 2 runs (108 to 121 atoms): 63 to 426 s each on 16 vCPUs (Intel Xeon).", "RPBE single point on a slab in our DFT code, with a search for lower electronic states, 2 runs (108 to 121 atoms): 81 to 862 s each on 16 vCPUs (Intel Xeon).", "rev-vdW-DF2 force constants of an adsorbate by finite differences in our DFT code, 3 runs (121 atoms): 756 to 1,487 s each on 16 vCPUs (Intel Xeon)."]}